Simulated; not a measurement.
{"formula": "SmFeO3", "space_group": "Pnma", "property": "relaxed structure and ground state", "method": {"name": "r²SCAN+D4", "program": "our DFT code", "in_general": "The crystal is relaxed with density functional theory in our DFT code, a plane-wave PAW code, using r²SCAN+D4, with spin. That is r²SCAN, a meta-GGA functional, with the D4 correction for dispersion forces. DFT starts from a learned potential's guess (PET-MAD or PET-OMat) where that lies near the starting structure, and from the starting structure too where the guess goes far. A few collinear magnetic orders are tried wherever a moment survives, and the relaxation keeps the starting symmetry unless such an order lowers it. All this is at 0 K, for perfectly ordered crystals, without zero-point energy, spin–orbit coupling or a Hubbard U. D4 adds an attraction between pairs of atoms, whose strength goes by their elements, their numbers of neighbours and their estimated charges, and a term for triples. For many elements the pairs' strength can change abruptly with the number of neighbours, which put steps of up to 40 meV per atom in the energies of their measured crystals as we scaled the cells. Such steps turned up with Be, Na, Mg, K, Ca, Cr, Mn, Fe, Co, Ni, Rb, Sr, Tc, Ru, Pd, In, Sn, Cs, Ba, Eu, Re, Os, Tl and Pb, though seldom with some of them. Smaller ones, of up to about 7 meV per atom, also turned up with some of the other elements, most often Mo and W.", "caveats": ["Sm's empty 4f level may really lie below the conduction band, and narrow the gap.", "Holding 4f in the core leaves false steps in formation energy. Beyond La's own error against measurement, our sesquioxides in plain r²SCAN are bound too weakly by 0.4 eV for each Pr, 0.25 for Nd and 0.1 for Sm, and too strongly by up to 0.1 for Tb to Er and 0.2 for Tm.", "The steps are smaller in alloys. The energy above competing phases mostly cancels these steps. A frozen 4f shell overstates the lanthanides' contraction. In our r²SCAN tests against measured cells, insulators' volumes were typically 2% too large with Pr or Nd and 1 to 2% too small with Dy to Tm, against 0.5% too large with Y, La or Lu.", "Our PAW files hold the 4f electrons of Sm in the core, as those of a trivalent ion, so its 4f moments and levels are left out unless a method treats that shell by name."]}, "notes": ["Sm is calculated as trivalent, with its 4f electrons held in the core, so their moment and levels are left out. Its PAW file is pslibrary's, regenerated by Quantum ESPRESSO 7.5's atomic code with an added f projector that was set by agreement with VASP.", "Holding 4f in the core leaves false steps in formation energy. Beyond La's own error against measurement, our sesquioxides in plain r²SCAN are bound too weakly by 0.4 eV for each Pr, 0.25 for Nd and 0.1 for Sm, and too strongly by up to 0.1 for Tb to Er and 0.2 for Tm. Gd's and Lu's, with 4f in the valence, are 0.15 and 0.2 too weak on that scale. The steps are smaller in alloys. The energy above competing phases mostly cancels these steps. A frozen 4f shell overstates the lanthanides' contraction. In our r²SCAN tests against measured cells, insulators' volumes were typically 2% too large with Pr or Nd and 1 to 2% too small with Dy to Tm, against 0.5% too large with Y, La or Lu. Sm's empty 4f level may really lie below the conduction band, and narrow the gap.", "The dispersion term of r²SCAN+D4 can change abruptly with an atom's number of neighbours. As we scaled measured crystals' cells, this put steps of up to 39 meV per atom in the energies of some with Fe. We didn't check this crystal or its elements' references for such a step. One could make its cell and energy wrong."], "structure": {"cell": {"a": 5.611, "b": 7.675, "c": 5.359}, "sites": [["Sm", "4c", 0.062, 0.25, 0.5157], ["Fe", "4a", 0, 0, 0], ["O", "4c", 0.471, 0.25, 0.4038], ["O", "8d", 0.2009, 0.5504, 0.3001]], "relaxed_in": "r²SCAN+D4", "starting_structure": "a measured one from the Crystallography Open Database", "before_relaxation": {"space_group": "Pnma", "cell": {"a": 5.592, "b": 7.706, "c": 5.398}, "sites": [["Sm", "4c", 0.0555, 0.25, 0.5147], ["Fe", "4a", 0, 0, 0], ["O", "4c", 0.474, 0.25, 0.408], ["O", "8d", 0.199, 0.545, 0.303]]}}, "values": {"volume_Å3_per_atom": 11.54, "density_g_per_cm3": 7.32, "band_gap_eV": 1.65, "least_direct_gap_eV": 1.65, "magnetic_order_without_4f_moments": "antiferromagnetic", "net_spin_moment_without_4f_moments_μB_per_formula_unit": 0.0, "largest_atomic_spin_moment_without_4f_moments_μB": 3.79}, "measured": ["Measured at an unlisted temperature: a = 5.592 Å, b = 7.706 Å and c = 5.398 Å (Sangaletti et al., Journal of the European Ceramic Society 21, 719, 2001; COD 1526441). The relaxed volume is 0.8% smaller. In the measured cell, the relaxed fractional coordinates put every atom within 0.05 Å of its measured place."], "notes_on_the_results": {"notes": ["Relaxed SmFeO₃: space group Pnma, 20 atoms in the primitive cell, 11.54 Å³ per atom, 7.32 g/cm³", "Neighbours: Sm has 8 O at 2.31 to 2.69 Å [1 more O at 3.15 Å]. Fe has 6 O (2 at 1.99, 2 at 2.00 and 2 at 2.03 Å) [FeO₆ octahedron]. O1 has 2 Fe at 1.99 Å (149° apart) and 2 Sm at 2.31 and 2.37 Å. O2 has 2 Fe at 2.00 and 2.03 Å (149° apart) and 3 Sm (1 at 2.34, 1 at 2.54 and 1 at 2.69 Å). The shortest Sm–Fe distance is 3.12 Å, Sm–Sm 3.77 Å and Fe–Fe 3.84 Å.", "Formation energy: −2.832 eV per atom, from rhombohedral Sm (space group R-3m), ferromagnetic bcc Fe (space group Im-3m) and O₂ molecules.", "Magnetism: antiferromagnetic, with no net moment. Spins are opposed in all of the Fe–Fe pairs at 3.84 Å and in all at 3.88 Å. The spins form alternating (110) layers, 2.3 Å apart. The pairs that O bridges at over 140° are Fe–O–Fe at 3.84 Å (149°) and 3.88 Å (149°), all opposed. The moments within atomic spheres, whose radii are about 0.4 of each atom's shortest bond and so grow with it, are Fe ±3.79 μB. Sm's 4f moment is left out, since its 4f electrons are held in the core.", "This is the lowest state found from 18 collinear starts. On the structure relaxed from parallel spins, rougher runs with fewer k-points give the states these energies in meV per Fe, by the share of Fe–Fe pairs that are opposed: this order (all at 3.85 Å, all at 3.90 Å and none at 5.38 Å), −285; half at 3.85 Å, all at 3.90 Å and none at 5.38 Å, −246; all at 3.85 Å, half at 3.90 Å and none at 5.38 Å, −205; none at 3.85 Å, all at 3.90 Å and none at 5.38 Å, −203; parallel, 0. With each relaxed and with the full k-points, this state lies 295 meV per Fe below parallel spins. The list leaves out further states, from −203 up.", "Band gap (r²SCAN+D4): 1.65 eV, direct, at the zone-boundary point k = (0, 0.5, 0.5). Here k is in the reciprocal axes of the conventional cell."]}, "run_times": {"this_calculation": ["Our DFT code, r²SCAN+D4 single point, 5 runs (20 atoms): from 12 s (72 k-points, light settings) to 20 s (36 k-points, spin-polarised) on 4 vCPUs, summing to 85 s.", "Our DFT code, r²SCAN+D4 single point, 19 runs (spin-polarised): from 6 s (20 atoms, 72 k-points, light settings) to 25 s (40 atoms, 36 k-points, light settings) on 16 vCPUs, summing to 5.0 min.", "Our DFT code, r²SCAN+D4 relaxation, 2 runs (20 atoms, spin-polarised): 12 s (90 k-points, 5 steps) and 21 s (36 k-points, 6 steps) on 16 vCPUs (AMD EPYC).", "Our DFT code, r²SCAN+D4 single point with band energies, 2 runs (20 atoms, 180 k-points, spin-polarised): 13 s (bands at 20 k-points) and 30 s (bands at 102 k-points) on 16 vCPUs.", "Together these used 1.8 vCPU-hours."]}}